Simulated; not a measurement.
{"material": "amorphous Ge₃₀Ag₁₉Te₅₁", "nominal_atomic_percent": {"Ag": 19.0, "Ge": 30.0, "Te": 51.0}, "how_its_cells_were_made": "The learned potential PET-MAD-S 1.6 cooled 6 melts of about 100 atoms (starting temperature 900 to 1000 K) at 7.2 to 8.2 K/ps, under 1 GPa and with its pressure corrected to DFT's, to 45% of their starting temperature, and then to 300 K in a few ps. VASP, in r²SCAN+rVV10 without spin, then relaxed each glass's atoms and volume at 0 K. The melts were cooled under a load, which was chosen to bring six trial glasses near their measured densities. So fast a quench leaves more disorder than a real glass has, and the composition may really crystallise or unmix.", "cells": 6, "density": {"method": "The volume that VASP's r²SCAN+rVV10 gave after the learned potential's quench.", "known_error": "It was about 4% under the measured density in 32 chalcogenide glasses and films.", "g_per_cm3": 6.2}, "thermal_conductivity": {"method": "Calculated by the harmonic theory of Allen and Feldman, in r²SCAN+rVV10 without spin, by our plane-wave PAW DFT code. That relaxed each cell's atoms again at its volume, to 0.003 eV/Å, and found its force constants by perturbation theory, at 420 eV and Γ. They were interpolated to 4×4×4 wavevectors. The long-ranged forces of the Born charges are left out in every cell, where the filled and empty levels at that k-point, which may be a defect's, lie within 0.5 eV, and the levels there are smeared by 0.05 eV. A mode's diffusivity sums its couplings to the others by the heat flux, and we gave that sum's delta function a Gaussian's standard deviation of 0.29 to 0.32 meV, which is four spacings of the lower half of the modes. The modes have Bose–Einstein statistics, and the structure is frozen at every temperature. Anharmonicity, the long free paths of sound waves, any electrons' heat and a film's interfaces are left out.", "known_error": "It usually reads low, and it failed its check on changes. For about 35 chalcogenide glasses and films at room temperature, it gave a median of about 0.75 of the measured value, and 0.6 to 1.15 for eight in ten. Most bulk selenides read about 0.7, as did Ge₂Sb₂Te₅, the best-measured film, while one laboratory's films and two Te-rich glasses mostly read high. It followed the changes among bulk Ge–Ga–Se glasses, but among like tellurides it did worse than assuming none. Other temperatures are unchecked, and many such glasses soften or crystallise below 600 K.", "numerical_tests": "In tests on about ten chalcogenide cells, another k-point moved the value at 300 K by up to 4%, and the recommended 500 eV by about 1% at most. Leaving out the Born charges' forces lowered it by 2 to 6%. VASP's force constants, with our own sum, gave 7% more in one cell. Twice the atoms moved GeSe₂'s by −1 ± 3%.", "at_300_k_w_per_m_k": 0.166, "its_standard_error_over_the_cells": 0.005, "by_cell_at_300_k_w_per_m_k": {"1": 0.173, "2": 0.168, "3": 0.183, "4": 0.159, "5": 0.149, "6": 0.165}, "thermal_diffusivity_at_300_k_mm2_per_s": 0.118, "by_temperature_w_per_m_k": {"100 K": 0.155, "150 K": 0.162, "200 K": 0.164, "250 K": 0.165, "300 K": 0.166, "400 K": 0.167, "500 K": 0.167, "600 K": 0.167}}, "minimum_thermal_conductivity": {"method": "Cahill and Pohl's formula, for comparison, with the speeds of sound from Voigt's averages of VASP's r²SCAN+rVV10 elastic constants. For those a learned potential proposed how the ions follow a strain.", "known_error": "It reads high. For about 35 chalcogenides, the value at 300 K was a median 1.3 times the measured one, and 1.1 to 2.1 for eight in ten. Such cells' Young's moduli average about 14% under the measured ones, so the speeds are probably a little low.", "longitudinal_and_transverse_speeds_km_per_s": [2.7, 1.42], "at_300_k_w_per_m_k": 0.32, "at_high_temperature_w_per_m_k": 0.33}, "thermodynamics": {"method": "Our harmonic sums over the same r²SCAN+rVV10 modes of our DFT code, at constant volume.", "known_error": "They weren't checked against measurements. They leave out anharmonicity, expansion, the glass transition and the configurational entropy.", "heat_capacity_j_per_g_k": {"100 K": 0.188, "150 K": 0.21, "200 K": 0.219, "250 K": 0.224, "300 K": 0.226, "400 K": 0.229, "500 K": 0.23, "600 K": 0.231}, "vibrational_entropy_at_300_k_j_per_k_and_mole_of_atoms": 47.5, "zero_point_energy_mev_per_atom": 19.3}, "vibrations": {"method": "Our sums over the same harmonic r²SCAN+rVV10 modes and Allen–Feldman diffusivities of our DFT code, with the cells pooled. A participation ratio is 1 where all atoms share a mode's energy equally.", "known_error": "They weren't checked against measurements. In four cells of various glasses, VASP's wavenumbers agreed within about 5 cm⁻¹ (root mean square). So small a cell describes the lowest band poorly, and overstates a localised mode's participation ratio.", "columns": ["per cent of the modes", "their mean diffusivity in mm²/s", "per cent of the conductivity at 300 K", "their mean participation ratio at Γ"], "by_wavenumber_per_cm": {"0 to 20": [2.7, 0.432, 10.0, 0.23], "20 to 40": [11.7, 0.245, 24.7, 0.41], "40 to 60": [15.2, 0.197, 25.9, 0.5], "60 to 80": [13.7, 0.153, 18.0, 0.47], "80 to 100": [10.0, 0.1, 8.6, 0.37], "100 to 120": [9.2, 0.068, 5.3, 0.29], "120 to 140": [8.8, 0.046, 3.4, 0.24], "140 to 160": [8.1, 0.029, 1.9, 0.17], "160 to 180": [7.2, 0.02, 1.2, 0.12], "180 to 200": [6.0, 0.014, 0.7, 0.09], "200 to 220": [4.4, 0.01, 0.3, 0.06], "220 to 240": [2.2, 0.004, 0.1, 0.03], "240 to 260": [0.7, 0.001, 0.0, 0.03], "260 to 280": [0.2, 0.0, 0.0, 0.02]}}, "run_times": ["r²SCAN+rVV10 relaxation, perturbation theory and Allen–Feldman sums in our DFT code, 6 runs (96 to 104 atoms): 3,096 to 4,048 s each on 16 vCPUs (AMD EPYC)."]}